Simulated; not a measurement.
{"formula": "Y6Cu2S", "space_group": "P2_1/c", "property": "electric field gradients and quadrupole couplings", "method": {"name": "r²SCAN", "program": "dft", "known_error": "In our tests on 74 crystals, none a known magnet or with a U, 83 quadrupole couplings lay typically 10% from the measured ones, but small ones can be far off, and in four salts with nearly degenerate d orbitals Fe's Mössbauer splittings were mostly 1.6 to 3 times too large."}, "notes": ["The gradients are for atoms at rest. Vzz is the tensor's principal value of largest size. A coupling is the size of eQVzz/h, for the isotope's tabulated quadrupole moment Q (Stone, IAEA, INDC(NDS)-0833, 2021). A site's number counts its element's sites in the structure's order.", "The gradients are those of the magnetic state, whose order, uneven filling of the orbitals or slight distortion can give a site a gradient or an asymmetry that the structure's symmetry forbids. Where it makes a site's atoms differ, the largest is given. An NQR line leaves out the hyperfine field of that order, which would split it."], "caution": "Some of these results are doubtful; see the notes after them.", "structure": {"cell": {"a": 6.501, "b": 7.203, "c": 11.751, "beta": 121.24}, "sites": [["Y", "4e", 0.1029, 0.04, 0.2544], ["Y", "4e", 0.2425, 0.6719, 0.0693], ["Y", "4e", 0.4022, 0.1933, 0.0697], ["Cu", "4e", 0.3219, 0.109, 0.7621], ["S", "2a", 0, 0, 0]], "relaxed_in": "r²SCAN", "starting_structure": "a calculated one from the Alexandria database"}, "values": {"sites": {"Y1": {"Vzz_1e21_V_per_m2": 2.99, "asymmetry": 0.47}, "Y2": {"Vzz_1e21_V_per_m2": 3.4, "asymmetry": 0.67}, "Y3": {"Vzz_1e21_V_per_m2": 2.08, "asymmetry": 0.81}, "Cu": {"Vzz_1e21_V_per_m2": 4.38, "asymmetry": 0.61, "Vzz_axis": "at 48° to its shortest bond (to Y)", "isotope": "63Cu", "quadrupole_coupling_size_MHz": 23.3, "highest_NQR_line_MHz": 12.4}, "S": {"Vzz_1e21_V_per_m2": -0.67, "asymmetry": 0.88, "isotope": "33S", "quadrupole_coupling_size_MHz": 1.13, "highest_NQR_line_MHz": 0.632}}}, "ground_state": {"method": "r²SCAN", "program": "dft", "energy_above_hull_meV_per_atom": 31, "magnetic_order": "ferromagnetic", "kind_of_order_is_decided_in_this_method": false}, "notes_on_the_results": {"notes": ["By Löwdin's projections, Cu's d orbitals hold 9.68 electrons, and dxy + dx²−y² − (dxz + dyz)/2 − dz² is +0.01, with z along the axis of Vzz. These counts move charge from anions to cations, so they compare only between sites with like neighbours, and to about 0.03 electron. A positive imbalance makes Vzz more positive, but uneven p orbitals, which aren't counted, often outweigh it.", "At Y1, Y2, Y3 and S, a coarser mesh of k-points may change the gradient by up to a quarter, or by 0.04 × 10²¹ V/m² where it is small.", "Where the asymmetry is near 1, Vzz's sign and axis say little.", "The remaining notes are on the crystal's structure and ground state.", "The magnetic order is undecided, since a rougher run with opposed spins, which are slight within the atomic spheres, ended near or below parallel spins and wasn't followed up. DFT often gives a metal weak moments that the real one lacks, so this one's may not be real."]}, "run_times": {"this_property": ["r²SCAN single point with electric field gradients, 2 runs (18 atoms, spin-polarised): 3.9 min (420 k-points) and 4.9 min (200 k-points) on 16 vCPUs (Intel Xeon).", "r²SCAN single point (18 atoms, 200 k-points, spin-polarised): 5.2 min on 16 vCPUs (Intel Xeon).", "Together these used 3.7 vCPU-hours."]}}